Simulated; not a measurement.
{"formula": "Ta3Al", "space_group": "Cmcm", "property": "plasma frequency and Fermi velocity", "method": {"name": "r²SCAN", "program": "The DFT code and BoltzTraP2 26.3.1", "known_error": "In our tests on 28 metals, its plasma frequencies missed the measured ones by 13% in the median and were mostly too high, most of all in the magnets Fe and FeSn, at 1.7 and 2.6 times the measured."}, "notes": ["BoltzTraP2 interpolated the bands from 638 irreducible k-points. The sums over the Fermi surface are at 300 K, without spin–orbit coupling. The plasma frequency is Drude's, unscreened. All electrons are taken to have one mean free path λ, which isn't calculated. Correlations that make electrons heavier are left out."], "caution": "The crystal's structure or ground state is in some doubt; see the notes after the results.", "values": {"plasma_frequency_eV": 2.89, "rms_fermi_velocity_1e5_m_per_s": 3.81, "resistivity_times_mean_free_path_1e-16_ohm_m2": 23.4, "lowest_plasma_frequency_eV": 2.61, "highest_plasma_frequency_eV": 3.22, "resistivity_times_mean_free_path_along_best_axis_1e-16_ohm_m2": 19.6, "resistivity_times_mean_free_path_along_worst_axis_1e-16_ohm_m2": 27.3}, "structure": {"cell": {"a": 6.216, "b": 9.56, "c": 4.668}, "sites": [["Ta", "4c", 0, 0.1337, 0.25], ["Ta", "8g", 0.2387, 0.3926, 0.25], ["Al", "4c", 0, 0.6579, 0.25]], "relaxed_in": "r²SCAN", "starting_structure": "a calculated one from the Alexandria database"}, "ground_state": {"method": "r²SCAN", "program": "dft", "energy_above_hull_meV_per_atom": 38, "magnetic_order": "none"}, "notes_on_the_results": {"notes": ["The plasma frequency is 3.22 eV along c, 2.81 along a and 2.61 along b, with a root mean square of 2.89. On their own k-mesh, these sums have 0.38 states per eV and atom at the Fermi level.", "The resistivity times λ is 19.6 × 10⁻¹⁶ Ω m² along c, 24.8 along a and 27.3 along b, with a harmonic mean of 23.4.", "The remaining notes are on the crystal's structure and ground state.", "Learned potentials relaxed some other structures of this formula and put them higher, and DFT didn't calculate them, so one may still be lower."]}, "run_times": {"this_property": ["r²SCAN single point with band energies, 5 runs (8 atoms, 320 k-points): from 25 s (bands at 248 k-points) to 83 s (bands at 320 k-points) on 4 vCPUs, summing to 3.3 min.", "BoltzTraP2, band interpolation and Boltzmann transport, 3 runs (8 atoms): from 5 s (5 bands, 105 irreducible k-points) to 7 s (5 bands, 248 irreducible k-points) on 4 vCPUs (Intel Xeon), summing to 18 s.", "Together these used 15 vCPU-minutes."]}}